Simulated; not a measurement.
{"material": "amorphous Be₂Y₂O₅ on monolayer MoS₂", "family": "amorphous insulators on monolayer channels", "design": {"channel": "MoS2", "host": "Be", "guest": "Y", "share": 0.5, "nitrogen": 0}, "what": "one periodic stack of amorphous Be₂Y₂O₅ and monolayer MoS₂, with two interfaces", "formula": "Be28Mo12Y28H8O74S24", "method": "A stack is periodic, with one perfect trigonal prismatic sheet of 12 formula units between the two faces of a film of the insulator. The film was melted and quenched alone by the learned potential PET-MAD, with every mass set to 25 u, and four hydrogens on each face, which extra anions balance (two H₂O in an oxide). Restraints kept it within 21 Å, the anions apart, and each hydrogen on an anion near its face. That potential, with D3's dispersion, laid the sheet on the film and set the stack's height. Then r²SCAN+rVV10 relaxed its atoms for up to about eight steps at Γ, and r²SCAN at one other k-point lined up the sheet and the film's middle by the potentials at their atoms. The insulator's edges are medians over 6 cells of the glass alone, which PET-MAD quenched and r²SCAN relaxed. They are from PBE0 with 1/ε∞ of exact exchange, in one snapshot of PET-MAD's zero-point and 300 K vibrations. The sheet is cut from the 2H crystal, as r²SCAN+rVV10 relaxes that. Its edges are the free sheet's in HSE06, each moved as spin–orbit coupling moves r²SCAN's. The code is our DFT code, but for the crystal, the spin–orbit shifts and the glass's ε∞, which are VASP's.", "check_against_measurements": {"summary": "This method failed its check, against 20 barriers for holes by photoemission on MoS₂ and WS₂ of one or more layers. A change of insulator was 1.31 eV off (root mean square), where 0.5 was allowed and predicting no change gives 1.28. The values were 1.0 eV off, and the worst, one each of TiO₂ and ZnO, 2.5 eV. Three changes of channel on silica were 0.95 eV off, against 0.57. Six conduction edges by internal photoemission were from 0.4 eV too low to 1.4 eV too high. These figures are from before hydrogen was tethered to the anions in the melt. The channel's gap, which the barrier for electrons subtracts, is unchecked, as are the density, the permittivity and the bonds.", "properties": {}}, "caveats": ["The barriers rest on the dipoles of the film's faces, which the potential and the assumed amount of hydrogen set, and the standard errors leave that out. The potential feels no long-range field, and nothing keeps a film unpolarised. So a stack's barriers are for the film's middle, between faces whose own can differ by 2 eV. An insulator that is grown on a sheet may meet it quite differently, and its screening of the sheet's gap isn't included.", "A stack has a gap if r²SCAN gives it over 0.3 eV at its one k-point. The others are averaged in, and the mean is unsound if they are the majority.", "By our own rule, a cell is partly crystallised if its cations' strongest Bragg peak is over half a perfect crystal's. Glassy ones have 0.15 to 0.4 of it, and some lie between.", "The hybrid's gaps of these glasses can miss those of real films by about 2 eV either way. Silica's is 9.9 eV against a measured 8.9 (Afanas'ev and Stesmans, 2000).", "The quick quench leaves defects in some films, such as molecules of water, or silicon with under four anions."], "this_stack": {"electron_barrier_ev": 3.9, "hole_barrier_ev": 0.589, "r2scan_gap_at_one_k_point_ev": 1.411}, "mean_of_all_stacks": {"electron_barrier_ev": 3.747, "hole_barrier_ev": 0.743, "percent_with_a_gap": 100.0}, "partly_crystallised": false, "strongest_bragg_peak_of_the_cations": 0.138, "closest_pair_across_without_hydrogen": {"atoms": "S–O", "angstrom": 3.21}, "hydrogens_on_no_anion": 0, "oxygens_with_two_or_more_hydrogens": 0, "quench_ps": 14.7, "structure_from_learned_potential": {"lattice_angstrom": [[11.0, 0.0, 0.0], [-5.5, 9.526, 0.0], [0.0, 0.0, 24.49]], "sites_fractional": [["Mo", 0.1716, 0.6813, 0.055], ["S", 0.8388, 0.3482, 0.9912], ["S", 0.8377, 0.3474, 0.1184], ["Mo", 0.338, 0.0142, 0.0549], ["S", 0.005, 0.6811, 0.9919], ["S", 0.0052, 0.6806, 0.1184], ["Mo", 0.1708, 0.1798, 0.0555], ["S", 0.8388, 0.8468, 0.9918], ["S", 0.8382, 0.848, 0.1192], ["Mo", 0.339, 0.5147, 0.0552], ["S", 0.0048, 0.1799, 0.9916], ["S", 0.0042, 0.1808, 0.1186], ["Mo", 0.5043, 0.8466, 0.0542], ["S", 0.1721, 0.5146, 0.9918], ["S", 0.1722, 0.5151, 0.118], ["Mo", 0.5061, 0.3479, 0.0551], ["S", 0.1708, 0.0135, 0.9919], ["S", 0.1721, 0.0141, 0.1189], ["Mo", 0.6724, 0.6811, 0.0553], ["S", 0.3391, 0.3471, 0.9928], ["S", 0.3387, 0.3479, 0.1186], ["Mo", 0.8393, 0.0135, 0.0547], ["S", 0.5056, 0.6802, 0.9913], ["S", 0.5053, 0.6817, 0.1185], ["Mo", 0.6715, 0.1819, 0.0543], ["S", 0.3374, 0.8477, 0.9912], ["S", 0.3392, 0.8483, 0.1182], ["Mo", 0.8384, 0.5143, 0.055], ["S", 0.5042, 0.1809, 0.9912], ["S", 0.5047, 0.1813, 0.118], ["Mo", 0.0045, 0.8471, 0.0556], ["S", 0.6721, 0.5148, 0.9917], ["S", 0.6719, 0.5145, 0.1186], ["Mo", 0.0046, 0.347, 0.0548], ["S", 0.6724, 0.0143, 0.991], ["S", 0.672, 0.015, 0.1164], ["Y", 0.2202, 0.4582, 0.6621], ["O", 0.187, 0.598, 0.3486], ["O", 0.3613, 0.0971, 0.6482], ["Be", 0.8143, 0.1793, 0.3581], ["O", 0.0749, 0.484, 0.5969], ["Be", 0.8221, 0.1478, 0.8116], ["O", 0.0232, 0.5336, 0.7326], ["O", 0.9286, 0.6022, 0.2527], ["Y", 0.7091, 0.6209, 0.6091], ["Y", 0.3328, 0.9764, 0.5732], ["Y", 0.5129, 0.5332, 0.7318], ["O", 0.3767, 0.1077, 0.2883], ["O", 0.3169, 0.3628, 0.4353], ["O", 0.5528, 0.2384, 0.4426], ["Be", 0.2447, 0.748, 0.3778], ["Be", 0.7641, 0.6393, 0.8088], ["O", 0.6994, 0.8002, 0.5654], ["Y", 0.9957, 0.5401, 0.4881], ["Be", 0.0192, 0.0637, 0.7764], ["O", 0.0388, 0.1349, 0.2597], ["O", 0.9961, 0.1313, 0.4831], ["O", 0.2271, 0.3477, 0.5813], ["O", 0.4513, 0.6923, 0.4853], ["Be", 0.4312, 0.4448, 0.3837], ["Be", 0.2551, 0.5103, 0.3353], ["Y", 0.3985, 0.3109, 0.6136], ["Y", 0.3239, 0.1655, 0.4493], ["O", 0.4465, 0.3214, 0.3516], ["Y", 0.2891, 0.1303, 0.7304], ["O", 0.903, 0.8606, 0.4604], ["O", 0.6286, 0.3555, 0.6293], ["O", 0.7188, 0.9412, 0.4553], ["O", 0.8826, 0.0717, 0.3715], ["Be", 0.499, 0.2396, 0.3147], ["Y", 0.9569, 0.7912, 0.7076], ["Y", 0.653, 0.265, 0.7984], ["O", 0.1335, 0.5547, 0.8537], ["O", 0.8459, 0.2158, 0.2927], ["Y", 0.6492, 0.3631, 0.5243], ["O", 0.2226, 0.8654, 0.3457], ["Y", 0.066, 0.2722, 0.414], ["O", 0.0176, 0.3086, 0.7091], ["Be", 0.9999, 0.7179, 0.5808], ["Be", 0.6642, 0.4074, 0.6977], ["O", 0.5537, 0.0191, 0.5926], ["O", 0.9575, 0.8326, 0.5646], ["Be", 0.7101, 0.2173, 0.2771], ["O", 0.6591, 0.9056, 0.2345], ["O", 0.404, 0.1876, 0.5383], ["O", 0.7456, 0.2138, 0.5204], ["Y", 0.6641, 0.7152, 0.4814], ["O", 0.6614, 0.6922, 0.7928], ["O", 0.3828, 0.9014, 0.492], ["O", 0.7537, 0.57, 0.6934], ["O", 0.4549, 0.9085, 0.2962], ["O", 0.8943, 0.6061, 0.3524], ["Be", 0.1786, 0.6485, 0.5934], ["Be", 0.7046, 0.1421, 0.5766], ["O", 0.93, 0.8323, 0.3075], ["O", 0.1637, 0.1652, 0.8026], ["O", 0.6984, 0.4794, 0.8372], ["O", 0.1554, 0.084, 0.3852], ["Y", 0.0402, 0.8431, 0.3888], ["Y", 0.9953, 0.2535, 0.5546], ["O", 0.8771, 0.0538, 0.7872], ["O", 0.6673, 0.0761, 0.8243], ["Be", 0.924, 0.368, 0.741], ["O", 0.2978, 0.3141, 0.6899], ["O", 0.1876, 0.3224, 0.8788], ["O", 0.2968, 0.523, 0.7531], ["Y", 0.5986, 0.0673, 0.458], ["O", 0.6516, 0.0559, 0.3735], ["Be", 0.5617, 0.9638, 0.2516], ["Be", 0.88, 0.9923, 0.4625], ["O", 0.7931, 0.5032, 0.463], ["Y", 0.3292, 0.4801, 0.5094], ["O", 0.1689, 0.948, 0.4889], ["O", 0.5355, 0.3396, 0.7388], ["O", 0.1448, 0.345, 0.3264], ["Y", 0.2243, 0.1822, 0.3091], ["Be", 0.7255, 0.9611, 0.3909], ["O", 0.8603, 0.5513, 0.5667], ["Y", 0.5857, 0.1369, 0.6726], ["O", 0.4099, 0.8196, 0.3985], ["Be", 0.9085, 0.6863, 0.2983], ["Y", 0.8449, 0.9644, 0.2906], ["O", 0.6593, 0.3016, 0.3101], ["O", 0.0647, 0.4088, 0.2407], ["O", 0.5532, 0.5017, 0.5332], ["O", 0.4666, 0.0771, 0.7545], ["O", 0.498, 0.5549, 0.6415], ["O", 0.8958, 0.3255, 0.3906], ["O", 0.1988, 0.8917, 0.7507], ["O", 0.8103, 0.8325, 0.6566], ["O", 0.0357, 0.71, 0.6419], ["O", 0.76, 0.3272, 0.7183], ["Be", 0.211, 0.8267, 0.4846], ["O", 0.5966, 0.5787, 0.4015], ["Be", 0.3455, 0.9573, 0.3082], ["Be", 0.3684, 0.6829, 0.7499], ["O", 0.6673, 0.994, 0.6964], ["O", 0.9199, 0.7148, 0.7942], ["Y", 0.6899, 0.4359, 0.3866], ["O", 0.6108, 0.1177, 0.2305], ["O", 0.144, 0.7329, 0.5458], ["O", 0.0435, 0.022, 0.7197], ["O", 0.1079, 0.4209, 0.4848], ["Y", 0.8938, 0.0862, 0.6795], ["O", 0.8122, 0.2226, 0.6213], ["O", 0.3598, 0.795, 0.7825], ["Y", 0.9014, 0.4697, 0.646], ["O", 0.4054, 0.5478, 0.3448], ["O", 0.137, 0.7206, 0.4364], ["Y", 0.1257, 0.3766, 0.8051], ["Be", 0.8623, 0.8976, 0.5933], ["Be", 0.0308, 0.27, 0.2729], ["Y", 0.5506, 0.8042, 0.6314], ["O", 0.502, 0.7324, 0.7165], ["Y", 0.9805, 0.4727, 0.3161], ["Be", 0.4049, 0.7865, 0.4591], ["O", 0.9366, 0.0614, 0.5961], ["O", 0.8927, 0.3073, 0.8026], ["Be", 0.3507, 0.9223, 0.7615], ["Be", 0.5507, 0.6656, 0.3621], ["Be", 0.0133, 0.8943, 0.5075], ["O", 0.3217, 0.697, 0.6195], ["Y", 0.6362, 0.8862, 0.778], ["O", 0.6356, 0.8264, 0.3511], ["Y", 0.1017, 0.6863, 0.7953], ["Be", 0.52, 0.89, 0.3513], ["H", 0.5294, 0.1299, 0.2302], ["H", 0.6858, 0.9305, 0.1968], ["H", 0.0244, 0.4016, 0.2053], ["H", 0.9548, 0.6331, 0.2157], ["H", 0.1798, 0.2006, 0.8411], ["H", 0.6708, 0.4824, 0.8743], ["H", 0.2275, 0.3403, 0.9146], ["H", 0.1634, 0.5553, 0.8906]]}, "structure_after_r2scan": {"lattice_angstrom": [[11.0, 0.0, 0.0], [-5.5, 9.526, 0.0], [0.0, 0.0, 24.49]], "sites_fractional": [["Mo", 0.2269, 0.7217, 0.043], ["S", 0.8933, 0.3884, 0.9789], ["S", 0.8935, 0.3883, 0.1066], ["Mo", 0.3934, 0.0554, 0.0427], ["S", 0.0604, 0.7219, 0.979], ["S", 0.0601, 0.7218, 0.1067], ["Mo", 0.2262, 0.2217, 0.043], ["S", 0.8933, 0.8884, 0.9792], ["S", 0.8937, 0.8889, 0.1069], ["Mo", 0.3937, 0.5556, 0.0434], ["S", 0.06, 0.2215, 0.9788], ["S", 0.0599, 0.222, 0.1069], ["Mo", 0.5602, 0.8885, 0.0429], ["S", 0.2277, 0.5551, 0.9796], ["S", 0.2263, 0.5548, 0.1069], ["Mo", 0.5605, 0.3886, 0.0432], ["S", 0.2264, 0.0555, 0.979], ["S", 0.2268, 0.0552, 0.1067], ["Mo", 0.7267, 0.7221, 0.0432], ["S", 0.394, 0.3889, 0.9801], ["S", 0.3934, 0.3882, 0.1071], ["Mo", 0.8939, 0.0555, 0.0429], ["S", 0.5599, 0.7217, 0.9793], ["S", 0.5602, 0.7222, 0.107], ["Mo", 0.7266, 0.2219, 0.0428], ["S", 0.3935, 0.8883, 0.979], ["S", 0.3935, 0.8889, 0.1067], ["Mo", 0.8937, 0.5552, 0.0429], ["S", 0.5602, 0.2223, 0.9788], ["S", 0.5599, 0.2218, 0.1065], ["Mo", 0.0601, 0.8885, 0.0429], ["S", 0.7269, 0.5557, 0.9795], ["S", 0.7272, 0.5554, 0.107], ["Mo", 0.0601, 0.3881, 0.0427], ["S", 0.727, 0.0552, 0.979], ["S", 0.7271, 0.0554, 0.1065], ["Y", 0.1975, 0.4317, 0.6664], ["O", 0.1695, 0.5852, 0.3496], ["O", 0.3447, 0.0801, 0.6535], ["Be", 0.797, 0.1666, 0.364], ["O", 0.0768, 0.4914, 0.6081], ["Be", 0.8041, 0.1351, 0.8162], ["O", 0.9998, 0.5205, 0.7359], ["O", 0.9166, 0.5925, 0.2551], ["Y", 0.6801, 0.6031, 0.6147], ["Y", 0.3212, 0.9455, 0.5807], ["Y", 0.4824, 0.5123, 0.74], ["O", 0.3678, 0.0987, 0.2907], ["O", 0.3006, 0.3495, 0.4388], ["O", 0.5372, 0.2286, 0.4467], ["Be", 0.228, 0.735, 0.3799], ["Be", 0.7476, 0.628, 0.8112], ["O", 0.6725, 0.7838, 0.5718], ["Y", 0.9822, 0.5294, 0.4906], ["Be", 0.9954, 0.0387, 0.783], ["O", 0.0216, 0.12, 0.2631], ["O", 0.9795, 0.1157, 0.4853], ["O", 0.206, 0.3285, 0.5851], ["O", 0.4278, 0.6793, 0.4898], ["Be", 0.4142, 0.4326, 0.3873], ["Be", 0.2386, 0.498, 0.3372], ["Y", 0.3763, 0.2857, 0.6176], ["Y", 0.3073, 0.1508, 0.4547], ["O", 0.4328, 0.3131, 0.3537], ["Y", 0.2708, 0.1105, 0.7354], ["O", 0.8793, 0.8468, 0.4587], ["O", 0.6076, 0.341, 0.6339], ["O", 0.6965, 0.9285, 0.4598], ["O", 0.8644, 0.0535, 0.3805], ["Be", 0.4878, 0.2324, 0.318], ["Y", 0.9442, 0.7748, 0.7095], ["Y", 0.6352, 0.2524, 0.8029], ["O", 0.1254, 0.5341, 0.8556], ["O", 0.8275, 0.1957, 0.2982], ["Y", 0.6323, 0.353, 0.5281], ["O", 0.2104, 0.8556, 0.3475], ["Y", 0.0552, 0.2613, 0.4173], ["O", 0.0004, 0.291, 0.7157], ["Be", 0.9767, 0.7055, 0.58], ["Be", 0.6481, 0.3947, 0.7014], ["O", 0.5494, 0.0165, 0.595], ["O", 0.9317, 0.8186, 0.5642], ["Be", 0.6946, 0.2032, 0.282], ["O", 0.6541, 0.9056, 0.2343], ["O", 0.3868, 0.172, 0.5423], ["O", 0.7376, 0.2095, 0.5238], ["Y", 0.6463, 0.7082, 0.4866], ["O", 0.6411, 0.6774, 0.7974], ["O", 0.363, 0.8923, 0.494], ["O", 0.7459, 0.5567, 0.6955], ["O", 0.4435, 0.8975, 0.2979], ["O", 0.8787, 0.593, 0.3553], ["Be", 0.1494, 0.6621, 0.6087], ["Be", 0.6968, 0.1402, 0.5805], ["O", 0.9166, 0.8213, 0.3106], ["O", 0.1399, 0.1396, 0.8101], ["O", 0.6874, 0.4701, 0.84], ["O", 0.1405, 0.0763, 0.3869], ["Y", 0.0286, 0.8351, 0.3926], ["Y", 0.9773, 0.2368, 0.5566], ["O", 0.858, 0.0382, 0.7935], ["O", 0.6497, 0.0645, 0.8296], ["Be", 0.9052, 0.3547, 0.7457], ["O", 0.2733, 0.2903, 0.6957], ["O", 0.2779, 0.3735, 0.8585], ["O", 0.2719, 0.5113, 0.753], ["Y", 0.5825, 0.057, 0.4642], ["O", 0.6342, 0.0449, 0.3785], ["Be", 0.5502, 0.9547, 0.253], ["Be", 0.8634, 0.9843, 0.4568], ["O", 0.7784, 0.4919, 0.4667], ["Y", 0.3131, 0.466, 0.5137], ["O", 0.1411, 0.9325, 0.4851], ["O", 0.5194, 0.3279, 0.7428], ["O", 0.1286, 0.3329, 0.3279], ["Y", 0.2112, 0.1705, 0.3111], ["Be", 0.7013, 0.9467, 0.3957], ["O", 0.8395, 0.5392, 0.5716], ["Y", 0.5694, 0.1249, 0.6768], ["O", 0.3919, 0.804, 0.4007], ["Be", 0.8963, 0.6755, 0.3017], ["Y", 0.8292, 0.9522, 0.2973], ["O", 0.6483, 0.2926, 0.3141], ["O", 0.0391, 0.3891, 0.2414], ["O", 0.534, 0.4896, 0.5375], ["O", 0.4488, 0.061, 0.7593], ["O", 0.4673, 0.5361, 0.6482], ["O", 0.8834, 0.3134, 0.3946], ["O", 0.181, 0.8716, 0.7552], ["O", 0.7975, 0.8181, 0.6602], ["O", 0.0338, 0.7034, 0.6407], ["O", 0.7416, 0.3117, 0.7226], ["Be", 0.1888, 0.8159, 0.4873], ["O", 0.5772, 0.568, 0.4067], ["Be", 0.3342, 0.9472, 0.3106], ["Be", 0.3489, 0.6719, 0.7524], ["O", 0.6516, 0.982, 0.7006], ["O", 0.9035, 0.7055, 0.7971], ["Y", 0.6736, 0.4281, 0.391], ["O", 0.595, 0.1089, 0.2337], ["O", 0.1182, 0.7232, 0.5457], ["O", 0.0236, 0.0028, 0.7258], ["O", 0.0912, 0.4067, 0.4895], ["Y", 0.8772, 0.0684, 0.684], ["O", 0.8043, 0.22, 0.6252], ["O", 0.3444, 0.7799, 0.7895], ["Y", 0.8838, 0.4563, 0.6491], ["O", 0.3885, 0.5355, 0.3479], ["O", 0.1236, 0.7077, 0.4379], ["Y", 0.113, 0.3553, 0.8052], ["Be", 0.8397, 0.8809, 0.5964], ["Be", 0.014, 0.2554, 0.2761], ["Y", 0.5327, 0.801, 0.6365], ["O", 0.4845, 0.7202, 0.7212], ["Y", 0.9612, 0.4569, 0.3197], ["Be", 0.3819, 0.7732, 0.4619], ["O", 0.9105, 0.045, 0.5995], ["O", 0.8779, 0.2957, 0.8079], ["Be", 0.3332, 0.9056, 0.7673], ["Be", 0.5323, 0.6541, 0.3667], ["Be", 0.9884, 0.8834, 0.507], ["O", 0.312, 0.7534, 0.6236], ["Y", 0.615, 0.8716, 0.7834], ["O", 0.6185, 0.8151, 0.3542], ["Y", 0.0803, 0.6679, 0.7998], ["Be", 0.5024, 0.8773, 0.3543], ["H", 0.5111, 0.1172, 0.2382], ["H", 0.6973, 0.955, 0.2009], ["H", 0.9853, 0.3739, 0.2086], ["H", 0.9554, 0.6316, 0.2202], ["H", 0.1864, 0.1864, 0.8439], ["H", 0.6758, 0.4793, 0.8789], ["H", 0.3457, 0.4225, 0.8862], ["H", 0.2213, 0.5815, 0.8691]]}, "definitions": "The barrier for holes is the channel's valence edge less the insulator's, and that for electrons is the insulator's conduction edge less the channel's. By our own rule, the glass's valence edge passes over one filled level for every 20 anions, which in oxides usually puts it 0.2 to 0.7 eV under the highest, and with nitrogen can put it further. Its conduction edge passes over up to as many empty levels that are spread over fewer than ten atoms.", "run_times": ["r²SCAN and HSE06 on the channel in our DFT code, 2 runs (3 to 12 atoms): 8 to 30 s each on 16 vCPUs (AMD EPYC, Intel Xeon).", "melt, quench and vibrations of the glass with PET-MAD, 6 runs (117 atoms): 1,626 to 2,444 s each on 4 vCPUs (AMD EPYC).", "r²SCAN relaxation of the glass in our DFT code, 6 runs (117 atoms): 111 to 686 s each on 16 vCPUs (AMD EPYC, Intel Xeon).", "levels of the glass in our DFT code, once with HSE06 and twice with dielectric-dependent PBE0, 6 runs (117 atoms): 167 to 436 s each on 16 vCPUs (AMD EPYC, Intel Xeon).", "melt and quench of the film with PET-MAD, 16 runs (138 atoms): 2,258 to 4,412 s each on 4 vCPUs (AMD EPYC).", "relaxation of the sheet on the film with PET-MAD and D3, 16 runs (174 atoms): 532 to 714 s each on 4 vCPUs (AMD EPYC).", "r²SCAN+rVV10 relaxation of the stack in our DFT code, 16 runs (174 atoms): 68 to 179 s each on 16 vCPUs (AMD EPYC, Intel Xeon)."]}